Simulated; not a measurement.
{"formula": "Ti2Pd", "space_group": "I4/mmm", "property": "shifts of the vibrations at Γ with pressure", "method": {"name": "harmonic modes at Γ, from force constants by perturbation theory in r²SCAN, in cells with 2% less and more volume, with the shape and atoms relaxed", "program": "The DFT code, with our own scripts for the modes and their slopes", "known_error": "In our only test on a metal, Sb, the slope was nearly twice the measured one, while in 14 insulators without moments, half of 62 measured slopes, all under 10 cm⁻¹ per GPa, were met within 0.4."}, "notes": ["A Grüneisen parameter is −d ln ν/d ln V, and a slope is that times the frequency over the bulk modulus, both at zero pressure and 0 K.", "In our tests, two codes' Grüneisen parameters differed by up to 0.15 for lines above 170 cm⁻¹, and mostly by up to 0.4 for those from 90 to 150, and none under 90 was compared. For a line near 90 cm⁻¹ that pressure softens fast, they were −5.9 and −4.4.", "The k-points can move a metal's low modes far: in our tests a denser mesh raised one by half in one metal, and made a large imaginary one real in another."], "caution": "Some of these results are doubtful; see the notes after them.", "values": {"highest_mode_slope_cm-1_per_GPa": 3.1, "highest_mode_gruneisen_parameter": 1.46, "least_gruneisen_parameter_of_modes_from_50_cm-1": 1.39, "modes": [{"frequency_cm-1": 152, "symmetry": "Eu", "allowed_in": "infrared", "gruneisen_parameter": 2.3, "slope_cm-1_per_GPa": 2.3, "kinetic_energy_and_motion": "Ti 53%, Pd 47%"}, {"frequency_cm-1": 176, "symmetry": "A2u", "allowed_in": "infrared", "gruneisen_parameter": 2.7, "slope_cm-1_per_GPa": 3.1, "kinetic_energy_and_motion": "Ti 53%, Pd 47%"}, {"frequency_cm-1": 259, "symmetry": "Eg", "allowed_in": "Raman", "gruneisen_parameter": 1.39, "slope_cm-1_per_GPa": 2.4, "kinetic_energy_and_motion": "Ti 100%"}, {"frequency_cm-1": 317, "symmetry": "A1g", "allowed_in": "Raman", "gruneisen_parameter": 1.46, "slope_cm-1_per_GPa": 3.1, "kinetic_energy_and_motion": "Ti 100%"}], "bulk_modulus_GPa": 151, "percent_change_of_axes_for_1_percent_of_volume": {"a": 0.28, "c": 0.45}}, "structure": {"cell": {"a": 3.102, "c": 9.933}, "sites": [["Ti", "4e", 0, 0, 0.3359], ["Pd", "2a", 0, 0, 0]], "relaxed_in": "r²SCAN", "starting_structure": "a measured one from the Crystallography Open Database"}, "ground_state": {"method": "r²SCAN", "program": "dft", "energy_above_hull_meV_per_atom": 0, "magnetic_order": "none"}, "notes_on_the_results": {"notes": ["If it's really a metal, free electrons largely hide the infrared lines.", "A separate calculation of its harmonic spectrum, by frozen waves, found no imaginary mode at its own wavevectors."]}, "run_times": {"this_property": ["r²SCAN relaxation in a fixed cell, 7 runs (3 atoms, 4,608 k-points): from 5 s to 16 s (both of those: 1 step) on 16 vCPUs, summing to 72 s.", "r²SCAN DFPT Γ-point phonons with their ground state, 3 runs (3 atoms, 3,969 k-points): 82 s to 2.5 min each on 16 vCPUs (AMD EPYC), summing to 5.4 min.", "Together these used 1.8 vCPU-hours."]}}